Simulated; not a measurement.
{"formula": "Sr3InO", "space_group": "C2/c", "property": "electric field gradients and quadrupole couplings", "method": {"name": "r²SCAN+rVV10", "program": "dft", "known_error": "In our tests on 74 crystals, 83 quadrupole couplings of various elements lay typically 10% from the measured ones, and within 25% four times in five, though small ones can be far off."}, "notes": ["The gradients are for atoms at rest. Vzz is the tensor's principal value of largest size. A coupling is the size of eQVzz/h, for the isotope's tabulated quadrupole moment Q (Stone, IAEA, INDC(NDS)-0833, 2021). A site's number counts its element's sites in the structure's order.", "Spin–orbit coupling is left out, which can move the gradients at and beside In. In our tests it moved some heavy elements' by next to nothing, and Bi's in Bi₂Se₃ by over half."], "caution": "Some of these results are doubtful; see the notes after them.", "structure": {"cell": {"a": 7.365, "b": 12.674, "c": 6.996, "beta": 102.85}, "sites": [["Sr", "4e", 0, 0.2375, 0.25], ["Sr", "8f", 0.2179, 0.0382, 0.0039], ["In", "4e", 0, 0.7325, 0.25], ["O", "4e", 0, 0.0496, 0.25]], "relaxed_in": "r²SCAN+rVV10", "starting_structure": "a calculated one from the Alexandria database"}, "values": {"sites": {"Sr1": {"Vzz_1e21_V_per_m2": -4.1, "asymmetry": 0.45, "isotope": "87Sr", "quadrupole_coupling_size_MHz": 30.3, "highest_NQR_line_MHz": 4.96}, "Sr2": {"Vzz_1e21_V_per_m2": -10.8, "asymmetry": 0.37, "isotope": "87Sr", "quadrupole_coupling_size_MHz": 79.9, "highest_NQR_line_MHz": 13.2}, "In": {"Vzz_1e21_V_per_m2": 8.8, "asymmetry": 0.23, "Vzz_axis": "at 46° to its shortest bond (to Sr)", "isotope": "115In", "quadrupole_coupling_size_MHz": 164, "highest_NQR_line_MHz": 27.3}, "O": {"Vzz_1e21_V_per_m2": 2.18, "asymmetry": 0.04, "isotope": "17O", "quadrupole_coupling_size_MHz": 1.35, "highest_NQR_line_MHz": 0.405}}}, "ground_state": {"method": "r²SCAN+rVV10", "program": "dft", "energy_above_hull_meV_per_atom": 114, "magnetic_order": "none"}, "notes_on_the_results": {"notes": ["By Löwdin's projections, In's p orbital along the axis of Vzz holds 0.71 electrons, and the two across it 0.89 each on average. These counts move charge from anions to cations, so they compare only between sites with like neighbours, and to about 0.03 electron. In our tests an imbalance of under 0.2 electron followed the gradient poorly.", "At Sr1, Sr2 and O, a coarser mesh of k-points may change the gradient by up to a quarter, or by 0.04 × 10²¹ V/m² where it is small.", "The remaining notes are on the crystal's structure and ground state.", "The crystal lies 114 meV per atom above another structure of this formula, one from OQMD in space group Pm-3m."]}, "run_times": {"this_property": ["r²SCAN+rVV10 single point with electric field gradients, 2 runs (10 atoms): 25 s (588 k-points) and 33 s (1,452 k-points) on 16 vCPUs (AMD EPYC).", "r²SCAN+rVV10 single point (10 atoms, 288 k-points): 16 s on 16 vCPUs (AMD EPYC).", "Together these used 20 vCPU-minutes."]}}